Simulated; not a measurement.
{"formula": "MgNiCoF6", "space_group": "P-31c", "property": "dielectric response", "method": {"name": "r²SCAN+U (U = 2.4 eV on Ni and 2.3 eV on Co) finite displacements for the vibrations and the Born charges, by forces and Berry phases, and HSE06 perturbation theory for the electronic permittivity, at 0 K, in its magnetic order", "program": "dft", "known_error": "In our tests of this method on magnetic insulators in which HSE06 gave a value, most of them with a U, the electronic permittivity was typically 5% from the measured one (12 crystals, whose mean errors reached 10%), and the static one typically 7% (15, many measured at room temperature, whose mean errors reached 21%)."}, "notes": ["Perturbation theory here doesn't take r²SCAN with spin, so the electronic permittivity is HSE06's, on the same structure.", "The indices and the reflectance, at normal incidence, hold well below the gap and above the vibrations, and the polarisability is by Clausius and Mossotti's relation. A single permittivity is a mean over directions, and the single index and the reflectance follow from the mean electronic permittivity. The principal indices are listed lowest first, and the birefringence is their spread.", "Tensors have x along a and y in the plane of a and b, and a Born tensor is that of the atom at its site's listed position, with a row for each direction of the field.", "The listed frequencies are harmonic, at Γ and transverse, with each degenerate set given once. Stability away from Γ wasn't calculated.", "The remaining notes are on the crystal's structure and ground state.", "In our tests on five chlorides and bromides, the gap in r²SCAN with a U was up to 1.5 eV too narrow. We have tested no fluoride, whose gap may be several eV too narrow.", "r²SCAN+U can choose the wrong magnetic order, or give one to a crystal that really has none."], "structure": {"cell": {"a": 5.116, "c": 8.71}, "sites": [["Mg", "2c", "1/3", "2/3", 0.25], ["Ni", "2b", 0, 0, 0], ["Co", "2d", "2/3", "1/3", 0.25], ["F", "12i", 0.0091, 0.3363, 0.1285]], "relaxed_in": "r²SCAN+U (U = 2.4 eV on Ni and 2.3 eV on Co)", "starting_structure": "a calculated one from the Alexandria database"}, "values": {"static_permittivity": 5.4, "electronic_permittivity": 2.29, "ionic_permittivity": 3.1, "refractive_index": 1.51, "principal_refractive_indices": [1.498, 1.522, 1.522], "birefringence": 0.024, "reflectance_below_the_gap": 0.042, "electronic_polarisability_Å3_per_formula_unit": 7.1, "static_permittivity_tensor": [[5.2, 0, 0], [0, 5.2, 0], [0, 0, 5.79]], "electronic_permittivity_tensor": [[2.32, 0, 0], [0, 2.32, 0], [0, 0, 2.24]], "born_charges_e": [{"site": "Mg", "mean": 2.06, "tensor": [[2.16, 0, 0], [0, 2.16, 0], [0, 0, 1.87]]}, {"site": "Ni", "mean": 2.19, "tensor": [[2.18, -0.12, 0], [0.12, 2.18, 0], [0, 0, 2.22]]}, {"site": "Co", "mean": 2.17, "tensor": [[2.22, 0, 0], [0, 2.22, 0], [0, 0, 2.06]]}, {"site": "F", "mean": -1.07, "tensor": [[-1.15, 0.11, 0.27], [0.08, -1.04, -0.28], [0.28, -0.3, -1.02]]}], "infrared_active_frequencies_cm-1": [145, 151, 182, 203, 241, 250, 298, 303, 337, 364, 366, 409, 418, 473], "permittivity_that_each_adds": [0.01, 0.14, 0.45, 0.02, 0.17, 0.43, 0.0, 0.0, 0.13, 0.22, 0.02, 1.01, 0.38, 0.14], "other_optical_frequencies_cm-1": [108, 126, 174, 199, 207, 259, 278, 301, 307, 311, 316, 331, 359, 385, 397, 410, 457, 492, 497, 545], "highest_polar_longitudinal_frequency_cm-1": 574}, "ground_state": {"method": "r²SCAN+U", "program": "dft", "energy_above_hull_meV_per_atom": 40, "magnetic_order": "ferrimagnetic"}, "notes_on_the_results": {"notes": ["Of the 3.10 that the ions add to the mean permittivity, 1.01 comes from the vibration at 409 cm⁻¹ (kinetic energy 70% F and 18% Mg), 0.45 from that at 182 cm⁻¹ (59% F and 34% Ni) and 0.43 from that at 250 cm⁻¹ (54% Ni and 40% F). The lowest vibration that adds 0.1 or more is at 151 cm⁻¹ (54% Co, 28% F and 18% Mg), and adds 0.14. The polar vibrations' mean frequency, weighted by what each adds and taken over inverse squares, is 273 cm⁻¹.", "The lowest optical vibration's kinetic energy is 71% Co and 21% F, and the highest one's 64% F and 28% Mg.", "The structure's symmetry forbids piezoelectricity.", "For comparison, the crystal was relaxed again and calculated wholly in PBEsol, with a U of 3.32 eV on Co and 6.2 eV on Ni. Its volume there is 0.4% larger. Its gap on the k-mesh is then 3.45 eV. That gives a mean electronic permittivity of 2.52 and a static one of 5.81, with the lowest vibration at 110 cm⁻¹. That relaxation, and any run in PBEsol with phonons or Berry phases, count in this record's times, but not in its values."]}, "run_times": {"this_property": ["r²SCAN+U finite-difference Γ-point phonons with their ground state (18 atoms, 48 k-points, spin-polarised): 81 s on 16 vCPUs (AMD EPYC).", "r²SCAN+U single point with Berry-phase polarisation (18 atoms, 75 k-points, spin-polarised): 15 s on 4 vCPUs (Intel Xeon).", "r²SCAN+U single point with Berry-phase polarisation, 9 runs (18 atoms, 75 k-points, spin-polarised): 15 to 36 s each on 16 vCPUs, summing to 3.3 min.", "HSE06 single point (18 atoms, 18 k-points, spin-polarised): 46 s on 16 vCPUs (AMD EPYC).", "HSE06 DFPT permittivity and Born charges with their ground state (18 atoms, 18 k-points, further k-points of its own for the field's response, spin-polarised): 2.8 min on 16 vCPUs (AMD EPYC).", "PBEsol+U single point, 5 runs (18 atoms, spin-polarised): from 7 s (48 k-points, light settings) to 25 s (320 k-points) on 4 vCPUs (AMD EPYC), summing to 59 s.", "PBEsol+U search for the lowest filling of the orbitals, 2 runs (18 atoms, 18 k-points, spin-polarised, light settings): 6 to 92 s each on 4 vCPUs (AMD EPYC).", "PBEsol+U relaxation (18 atoms, 48 k-points, spin-polarised, 4 steps): 15 s on 4 vCPUs (AMD EPYC).", "PBEsol+U single point with band energies, 2 runs (18 atoms, 320 k-points, spin-polarised): 11 s (bands at 21 k-points) and 15 s (bands at 51 k-points) on 16 vCPUs (AMD EPYC).", "PBEsol+U DFPT Γ-point phonons, permittivity and Born charges with their ground state (18 atoms, 48 k-points, further k-points of its own for the field's response, spin-polarised): 91 s on 16 vCPUs (AMD EPYC).", "Together these used 2.9 vCPU-hours."]}}